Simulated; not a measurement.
{"series": "Dopants on 1.56% of the N sites of cubic BN (1.3×10²¹ cm⁻³)", "what_changes": "the dopant", "about": "These values are gathered from the members' own records, and the series may have further members that aren't given here. A pair of members is compared in the methods that have both. The methods disagree on it if two put it in opposite orders, each by more than any stated margin, and it's otherwise too close to tell if one is within that margin. Signs are counted likewise. A percentage is null where the mean size is within the margin. Agreement between methods doesn't show that they're right.", "quantities": [{"quantity": "free electrons for each dopant, with holes negative", "methods_and_checks": ["Plane-wave PAW calculations in VASP 6.6.1 (our patched build) of ordered supercells with the undoped lattice, on r²SCAN's structures (with rVV10 in a layered host), with no spin–orbit coupling. Our own script unfolds their bands onto the host's."], "members": [{"member": "C", "note": "It lowers its site's symmetry to the point group 3m. Another site or form lies close, and the other methods might prefer it. In HSE06, r²SCAN, TASK and LAK it has a moment. In HSE06, r²SCAN, TASK and LAK other states lie between the host's edges, so the cell's own gap is narrower.", "HSE06": 0.0, "r²SCAN": 0.0, "TASK": 0.0, "LAK": 0.0}, {"member": "O", "note": "In r²SCAN and TASK its effect on the Fermi level is uncertain. In HSE06, r²SCAN, TASK and LAK it mixes so much with the band that its mass is rough.", "HSE06": 1.0, "r²SCAN": 1.0, "TASK": 1.0, "LAK": 1.0}, {"member": "Si", "note": "It lowers its site's symmetry to the point group 3m. Another site or form lies close, and the other methods might prefer it. In HSE06, r²SCAN, TASK and LAK it has a moment. In HSE06, r²SCAN, TASK and LAK other states lie between the host's edges, so the cell's own gap is narrower.", "HSE06": 0.0, "r²SCAN": 0.0, "TASK": 0.0, "LAK": 0.0}, {"member": "S", "HSE06": 1.0, "r²SCAN": 1.0, "TASK": 1.0, "LAK": 1.0}, {"member": "Ge", "note": "It lowers its site's symmetry to the point group 3m. Another site or form lies close, and the other methods might prefer it. In HSE06, r²SCAN, TASK and LAK it has a moment. In HSE06, r²SCAN, TASK and LAK other states lie between the host's edges, so the cell's own gap is narrower.", "HSE06": 0.0, "r²SCAN": 0.0, "TASK": 0.0, "LAK": 0.0}, {"member": "Se", "HSE06": 1.0, "r²SCAN": 1.0, "TASK": 1.0, "LAK": 1.0}], "agreement": {"margin": 0.15, "all methods": {"on_each_member's_sign": {"agree": 3, "disagree": 0, "too_close_to_tell": 3}, "on_each_pair's_order": {"agree": 9, "disagree": 0, "too_close_to_tell": 6}}, "r²SCAN against HSE06": {"on_each_member's_sign": {"agree": 3, "disagree": 0, "too_close_to_tell": 3}, "on_each_pair's_order": {"agree": 9, "disagree": 0, "too_close_to_tell": 6}, "mean_difference": 0.0, "mean_absolute_difference_as_percent_of_the_mean_size": 0.0, "mean_absolute_difference_in_changes_between_members_as_percent_of_their_mean_size": 0.0}, "TASK against HSE06": {"on_each_member's_sign": {"agree": 3, "disagree": 0, "too_close_to_tell": 3}, "on_each_pair's_order": {"agree": 9, "disagree": 0, "too_close_to_tell": 6}, "mean_difference": 0.0, "mean_absolute_difference_as_percent_of_the_mean_size": 0.0, "mean_absolute_difference_in_changes_between_members_as_percent_of_their_mean_size": 0.0}, "LAK against HSE06": {"on_each_member's_sign": {"agree": 3, "disagree": 0, "too_close_to_tell": 3}, "on_each_pair's_order": {"agree": 9, "disagree": 0, "too_close_to_tell": 6}, "mean_difference": 0.0, "mean_absolute_difference_as_percent_of_the_mean_size": 0.0, "mean_absolute_difference_in_changes_between_members_as_percent_of_their_mean_size": 0.0}}}, {"quantity": "the gap between the cell's own filled and empty bands, at the undoped lattice, in eV", "methods_and_checks": ["Plane-wave PAW calculations in VASP 6.6.1 (our patched build) of ordered supercells with the undoped lattice, on r²SCAN's structures (with rVV10 in a layered host), with no spin–orbit coupling. Our own script unfolds their bands onto the host's. It's over the k-points that were run, and counts the dopant's own bands. It's negative where they overlap, and isn't given where the carriers are clearly free or a band is partly filled."], "members": [{"member": "C", "note": "It lowers its site's symmetry to the point group 3m. Another site or form lies close, and the other methods might prefer it. In HSE06, r²SCAN, TASK and LAK it has a moment. In HSE06, r²SCAN, TASK and LAK other states lie between the host's edges, so the cell's own gap is narrower.", "HSE06": 0.858, "r²SCAN": 0.173, "TASK": 0.111, "LAK": 0.158}, {"member": "O", "note": "In r²SCAN and TASK its effect on the Fermi level is uncertain. In HSE06, r²SCAN, TASK and LAK it mixes so much with the band that its mass is rough."}, {"member": "Si", "note": "It lowers its site's symmetry to the point group 3m. Another site or form lies close, and the other methods might prefer it. In HSE06, r²SCAN, TASK and LAK it has a moment. In HSE06, r²SCAN, TASK and LAK other states lie between the host's edges, so the cell's own gap is narrower.", "HSE06": 1.177, "r²SCAN": 0.51, "TASK": 0.506, "LAK": 0.527}, {"member": "Ge", "note": "It lowers its site's symmetry to the point group 3m. Another site or form lies close, and the other methods might prefer it. In HSE06, r²SCAN, TASK and LAK it has a moment. In HSE06, r²SCAN, TASK and LAK other states lie between the host's edges, so the cell's own gap is narrower.", "HSE06": 1.109, "r²SCAN": 0.474, "TASK": 0.508, "LAK": 0.659}], "agreement": {"margin": 0.01, "all methods": {"on_each_member's_sign": {"agree": 3, "disagree": 0}, "on_each_pair's_order": {"agree": 2, "disagree": 1}}, "r²SCAN against HSE06": {"on_each_member's_sign": {"agree": 3, "disagree": 0}, "on_each_pair's_order": {"agree": 3, "disagree": 0}, "mean_difference": -0.662, "mean_absolute_difference_as_percent_of_the_mean_size": 63.2, "mean_absolute_difference_in_changes_between_members_as_percent_of_their_mean_size": 15.7}, "TASK against HSE06": {"on_each_member's_sign": {"agree": 3, "disagree": 0}, "on_each_pair's_order": {"agree": 2, "disagree": 0, "too_close_to_tell": 1}, "mean_difference": -0.673, "mean_absolute_difference_as_percent_of_the_mean_size": 64.2, "mean_absolute_difference_in_changes_between_members_as_percent_of_their_mean_size": 45.8}, "LAK against HSE06": {"on_each_member's_sign": {"agree": 3, "disagree": 0}, "on_each_pair's_order": {"agree": 2, "disagree": 1}, "mean_difference": -0.6, "mean_absolute_difference_as_percent_of_the_mean_size": 57.3, "mean_absolute_difference_in_changes_between_members_as_percent_of_their_mean_size": 78.4}}}, {"quantity": "the change in the gap between the host's band edges, at the undoped lattice, in eV", "methods_and_checks": ["Plane-wave PAW calculations in VASP 6.6.1 (our patched build) of ordered supercells with the undoped lattice, on r²SCAN's structures (with rVV10 in a layered host), with no spin–orbit coupling. Our own script unfolds their bands onto the host's. None of these functionals has the carriers' dynamical screening, which narrows a real doped crystal's gap, and only the hybrid has part of their exchange. The gap's narrowing by carriers missed our check: for Si in β-Ga₂O₃ and Zn in GaAs, HSE06 gave only about 12% of that inferred from measurements, and the meta-GGAs about 5%. For 11 isovalent dopants in tetrahedral hosts and In₂O₃, HSE06's change of gap, with the lattice free, always had the measured sign, and a median error of 0.02 eV, or 18% (15 to 34% in the meta-GGAs). It missed our check on the differences between one host's dopants. The array's shape matters. For 147 dopants in two shapes of cell, scaled to one concentration, r²SCAN's change of gap differed by a median of 0.012 eV (28% of it), and for one in ten by over 0.04 eV, or more than its own size. The edges are the host's own, at Γ and at X, and each is the mean of any states that the dopant splits, at one k-point of the cell. Its own states, a split-off one or another valley may lie further into the gap."], "members": [{"member": "C", "note": "It lowers its site's symmetry to the point group 3m. Another site or form lies close, and the other methods might prefer it. In HSE06, r²SCAN, TASK and LAK it has a moment. In HSE06, r²SCAN, TASK and LAK other states lie between the host's edges, so the cell's own gap is narrower.", "HSE06": -0.042, "r²SCAN": -0.052, "TASK": -0.07, "LAK": -0.058}, {"member": "O", "note": "In r²SCAN and TASK its effect on the Fermi level is uncertain. In HSE06, r²SCAN, TASK and LAK it mixes so much with the band that its mass is rough.", "HSE06": -0.1, "r²SCAN": -0.044, "TASK": -0.052, "LAK": -0.058}, {"member": "Si", "note": "It lowers its site's symmetry to the point group 3m. Another site or form lies close, and the other methods might prefer it. In HSE06, r²SCAN, TASK and LAK it has a moment. In HSE06, r²SCAN, TASK and LAK other states lie between the host's edges, so the cell's own gap is narrower.", "HSE06": 0.178, "r²SCAN": 0.177, "TASK": 0.172, "LAK": 0.166}, {"member": "S", "HSE06": -0.199, "r²SCAN": -0.144, "TASK": -0.179, "LAK": -0.169}, {"member": "Ge", "note": "It lowers its site's symmetry to the point group 3m. Another site or form lies close, and the other methods might prefer it. In HSE06, r²SCAN, TASK and LAK it has a moment. In HSE06, r²SCAN, TASK and LAK other states lie between the host's edges, so the cell's own gap is narrower.", "HSE06": 0.185, "r²SCAN": 0.185, "TASK": 0.183, "LAK": 0.175}, {"member": "Se", "HSE06": -0.269, "r²SCAN": -0.204, "TASK": -0.243, "LAK": -0.233}], "agreement": {"margin": 0.01, "all methods": {"on_each_member's_sign": {"agree": 6, "disagree": 0}, "on_each_pair's_order": {"agree": 13, "disagree": 1, "too_close_to_tell": 1}}, "r²SCAN against HSE06": {"on_each_member's_sign": {"agree": 6, "disagree": 0}, "on_each_pair's_order": {"agree": 13, "disagree": 0, "too_close_to_tell": 2}, "mean_difference": 0.0275, "mean_absolute_difference_as_percent_of_the_mean_size": 19.2, "mean_absolute_difference_in_changes_between_members_as_percent_of_their_mean_size": 17.4}, "TASK against HSE06": {"on_each_member's_sign": {"agree": 6, "disagree": 0}, "on_each_pair's_order": {"agree": 13, "disagree": 1, "too_close_to_tell": 1}, "mean_difference": 0.00967, "mean_absolute_difference_as_percent_of_the_mean_size": 13.4, "mean_absolute_difference_in_changes_between_members_as_percent_of_their_mean_size": 14.4}, "LAK against HSE06": {"on_each_member's_sign": {"agree": 6, "disagree": 0}, "on_each_pair's_order": {"agree": 13, "disagree": 0, "too_close_to_tell": 2}, "mean_difference": 0.0117, "mean_absolute_difference_as_percent_of_the_mean_size": 15.0, "mean_absolute_difference_in_changes_between_members_as_percent_of_their_mean_size": 13.7}}}, {"quantity": "the change in the gap once the lattice is free, in eV", "methods_and_checks": ["Plane-wave PAW calculations in VASP 6.6.1 (our patched build) of ordered supercells with the undoped lattice, on r²SCAN's structures (with rVV10 in a layered host), with no spin–orbit coupling. Our own script unfolds their bands onto the host's. None of these functionals has the carriers' dynamical screening, which narrows a real doped crystal's gap, and only the hybrid has part of their exchange. The gap's narrowing by carriers missed our check: for Si in β-Ga₂O₃ and Zn in GaAs, HSE06 gave only about 12% of that inferred from measurements, and the meta-GGAs about 5%. For 11 isovalent dopants in tetrahedral hosts and In₂O₃, HSE06's change of gap, with the lattice free, always had the measured sign, and a median error of 0.02 eV, or 18% (15 to 34% in the meta-GGAs). It missed our check on the differences between one host's dopants. The array's shape matters. For 147 dopants in two shapes of cell, scaled to one concentration, r²SCAN's change of gap differed by a median of 0.012 eV (28% of it), and for one in ten by over 0.04 eV, or more than its own size. The edges are the host's own, at Γ and at X, and each is the mean of any states that the dopant splits, at one k-point of the cell. Its own states, a split-off one or another valley may lie further into the gap. To that is added the undoped host's change of gap, in r²SCAN, under the strain that would free the doped cell."], "members": [{"member": "C", "note": "It lowers its site's symmetry to the point group 3m. Another site or form lies close, and the other methods might prefer it. In HSE06, r²SCAN, TASK and LAK it has a moment. In HSE06, r²SCAN, TASK and LAK other states lie between the host's edges, so the cell's own gap is narrower.", "HSE06": -0.046, "r²SCAN": -0.056, "TASK": -0.074, "LAK": -0.062}, {"member": "O", "note": "In r²SCAN and TASK its effect on the Fermi level is uncertain. In HSE06, r²SCAN, TASK and LAK it mixes so much with the band that its mass is rough.", "HSE06": -0.102, "r²SCAN": -0.046, "TASK": -0.054, "LAK": -0.06}, {"member": "Si", "note": "It lowers its site's symmetry to the point group 3m. Another site or form lies close, and the other methods might prefer it. In HSE06, r²SCAN, TASK and LAK it has a moment. In HSE06, r²SCAN, TASK and LAK other states lie between the host's edges, so the cell's own gap is narrower.", "HSE06": 0.156, "r²SCAN": 0.155, "TASK": 0.15, "LAK": 0.145}, {"member": "S", "HSE06": -0.216, "r²SCAN": -0.162, "TASK": -0.196, "LAK": -0.186}, {"member": "Ge", "note": "It lowers its site's symmetry to the point group 3m. Another site or form lies close, and the other methods might prefer it. In HSE06, r²SCAN, TASK and LAK it has a moment. In HSE06, r²SCAN, TASK and LAK other states lie between the host's edges, so the cell's own gap is narrower.", "HSE06": 0.161, "r²SCAN": 0.161, "TASK": 0.159, "LAK": 0.151}, {"member": "Se", "HSE06": -0.293, "r²SCAN": -0.228, "TASK": -0.266, "LAK": -0.256}], "agreement": {"margin": 0.01, "all methods": {"on_each_member's_sign": {"agree": 6, "disagree": 0}, "on_each_pair's_order": {"agree": 13, "disagree": 1, "too_close_to_tell": 1}}, "r²SCAN against HSE06": {"on_each_member's_sign": {"agree": 6, "disagree": 0}, "on_each_pair's_order": {"agree": 13, "disagree": 0, "too_close_to_tell": 2}, "mean_difference": 0.0273, "mean_absolute_difference_as_percent_of_the_mean_size": 19.1, "mean_absolute_difference_in_changes_between_members_as_percent_of_their_mean_size": 17.4}, "TASK against HSE06": {"on_each_member's_sign": {"agree": 6, "disagree": 0}, "on_each_pair's_order": {"agree": 13, "disagree": 1, "too_close_to_tell": 1}, "mean_difference": 0.00983, "mean_absolute_difference_as_percent_of_the_mean_size": 13.4, "mean_absolute_difference_in_changes_between_members_as_percent_of_their_mean_size": 14.6}, "LAK against HSE06": {"on_each_member's_sign": {"agree": 6, "disagree": 0}, "on_each_pair's_order": {"agree": 13, "disagree": 0, "too_close_to_tell": 2}, "mean_difference": 0.012, "mean_absolute_difference_as_percent_of_the_mean_size": 15.0, "mean_absolute_difference_in_changes_between_members_as_percent_of_their_mean_size": 13.8}}}, {"quantity": "the lattice's mean linear strain over the dopants' density, in Å³", "methods_and_checks": ["r²SCAN in VASP 6.6.1 (our patched build): the stress of an ordered supercell, relaxed at the undoped lattice, over the host's stiffness. Against measured lattices, for 17 dopants in Si, Ge, diamond, GaAs, GaSb and two oxides, the median error in the strain over the dopants' density was 0.25 Å³, or 9%, with every sign right, which passed our check. In those oxides, Nb's in SrTiO₃ was 1% too large, and Sn's in In₂O₃ 37% too small. It has no layered host."], "members": [{"member": "C", "note": "It lowers its site's symmetry to the point group 3m. Another site or form lies close, and the other methods might prefer it. In HSE06, r²SCAN, TASK and LAK it has a moment. In HSE06, r²SCAN, TASK and LAK other states lie between the host's edges, so the cell's own gap is narrower.", "r²SCAN": 0.71}, {"member": "O", "note": "In r²SCAN and TASK its effect on the Fermi level is uncertain. In HSE06, r²SCAN, TASK and LAK it mixes so much with the band that its mass is rough.", "r²SCAN": 0.37}, {"member": "Si", "note": "It lowers its site's symmetry to the point group 3m. Another site or form lies close, and the other methods might prefer it. In HSE06, r²SCAN, TASK and LAK it has a moment. In HSE06, r²SCAN, TASK and LAK other states lie between the host's edges, so the cell's own gap is narrower.", "r²SCAN": 4.16}, {"member": "S", "r²SCAN": 3.3}, {"member": "Ge", "note": "It lowers its site's symmetry to the point group 3m. Another site or form lies close, and the other methods might prefer it. In HSE06, r²SCAN, TASK and LAK it has a moment. In HSE06, r²SCAN, TASK and LAK other states lie between the host's edges, so the cell's own gap is narrower.", "r²SCAN": 4.6}, {"member": "Se", "r²SCAN": 4.55}]}, {"quantity": "the scattering potential for holes, in eV Å³", "methods_and_checks": ["Plane-wave PAW calculations in VASP 6.6.1 (our patched build) of ordered supercells with the undoped lattice, on r²SCAN's structures (with rVV10 in a layered host), with no spin–orbit coupling. Our own script unfolds their bands onto the host's. The array folds host states near the valence edge onto each other, and the dopant's self-consistent potential mixes them. The scattering potential is the root-mean-square matrix element between those that first become nearly level, about 0.30 eV from the edge and 0.75 Å⁻¹ apart, times the cell's volume. Where a second band is nearly level at the same wavevector, the mean includes the element with it too, which may be zero by symmetry. In the Born approximation the rate of scattering between them goes as its square. It isn't a mobility, and says nothing of scattering between other states. It's left out where the dopant mixes them strongly with further levels. It hasn't been checked against measurements."], "members": [{"member": "C", "note": "It lowers its site's symmetry to the point group 3m. Another site or form lies close, and the other methods might prefer it. In HSE06, r²SCAN, TASK and LAK it has a moment. In HSE06, r²SCAN, TASK and LAK other states lie between the host's edges, so the cell's own gap is narrower.", "HSE06": 17.0}, {"member": "Si", "note": "It lowers its site's symmetry to the point group 3m. Another site or form lies close, and the other methods might prefer it. In HSE06, r²SCAN, TASK and LAK it has a moment. In HSE06, r²SCAN, TASK and LAK other states lie between the host's edges, so the cell's own gap is narrower.", "HSE06": 16.0, "r²SCAN": 15.0, "TASK": 16.0, "LAK": 16.0}, {"member": "Ge", "note": "It lowers its site's symmetry to the point group 3m. Another site or form lies close, and the other methods might prefer it. In HSE06, r²SCAN, TASK and LAK it has a moment. In HSE06, r²SCAN, TASK and LAK other states lie between the host's edges, so the cell's own gap is narrower.", "HSE06": 16.0, "r²SCAN": 15.0, "TASK": 16.0, "LAK": 15.0}], "agreement": {"margin": 10.0, "all methods": {"on_each_member's_sign": {"agree": 2, "disagree": 0}, "on_each_pair's_order": {"agree": 0, "disagree": 0, "too_close_to_tell": 1}}, "r²SCAN against HSE06": {"on_each_member's_sign": {"agree": 2, "disagree": 0}, "on_each_pair's_order": {"agree": 0, "disagree": 0, "too_close_to_tell": 1}, "mean_difference": -1.0, "mean_absolute_difference_as_percent_of_the_mean_size": 6.2, "mean_absolute_difference_in_changes_between_members_as_percent_of_their_mean_size": null}, "TASK against HSE06": {"on_each_member's_sign": {"agree": 2, "disagree": 0}, "on_each_pair's_order": {"agree": 0, "disagree": 0, "too_close_to_tell": 1}, "mean_difference": 0.0, "mean_absolute_difference_as_percent_of_the_mean_size": 0.0, "mean_absolute_difference_in_changes_between_members_as_percent_of_their_mean_size": null}, "LAK against HSE06": {"on_each_member's_sign": {"agree": 2, "disagree": 0}, "on_each_pair's_order": {"agree": 0, "disagree": 0, "too_close_to_tell": 1}, "mean_difference": -0.5, "mean_absolute_difference_as_percent_of_the_mean_size": 3.1, "mean_absolute_difference_in_changes_between_members_as_percent_of_their_mean_size": null}}}, {"quantity": "the Fermi level's depth into the conduction band, in eV", "methods_and_checks": ["Plane-wave PAW calculations in VASP 6.6.1 (our patched build) of ordered supercells with the undoped lattice, on r²SCAN's structures (with rVV10 in a layered host), with no spin–orbit coupling. Our own script unfolds their bands onto the host's. The rise of the absorption edge, or of the Fermi level over the valence edge, missed our check: for 10 donors in oxides and GaN, HSE06's was always above the measured one, by a median of 0.24 eV, or 82%, and the meta-GGAs' by 0.23 to 0.29 eV. It had the right order in 39 of the 41 pairs of one lab's samples that differ by over 0.05 eV. Between two shapes of cell, for 120 donors and acceptors in r²SCAN, the dopant's effect on the Fermi level differed by a median of 0.006 eV (2% of its depth), and for one in ten by over 0.04 eV (9%). Its effect on the mass differed by under 4% of the mass for nine in ten."], "members": [{"member": "O", "note": "In r²SCAN and TASK its effect on the Fermi level is uncertain. In HSE06, r²SCAN, TASK and LAK it mixes so much with the band that its mass is rough.", "TASK": 0.367}, {"member": "S", "HSE06": 0.487, "TASK": 0.488, "LAK": 0.442}, {"member": "Se", "HSE06": 0.468, "TASK": 0.468, "LAK": 0.422}]}, {"quantity": "the electrons' optical mass, in free electron masses", "methods_and_checks": ["Plane-wave PAW calculations in VASP 6.6.1 (our patched build) of ordered supercells with the undoped lattice, on r²SCAN's structures (with rVV10 in a layered host), with no spin–orbit coupling. Our own script unfolds their bands onto the host's. The masses missed our check against measured plasma energies: for 10 pairs of host and dopant, HSE06's median error was 32%, and the meta-GGAs' 19 to 34%. In HSE06, Mo in In₂O₃ got no mass, and counts as a miss. P in Ge was within 1%, Sn in In₂O₃ about 10% too light, C in GaAs 45% too heavy, and Nb in SrTiO₃ 65% too light. Two labs' masses for Al in ZnO themselves differ by a factor of 1.8. Between two shapes of cell, for 120 donors and acceptors in r²SCAN, the dopant's effect on the Fermi level differed by a median of 0.006 eV (2% of its depth), and for one in ten by over 0.04 eV (9%). Its effect on the mass differed by under 4% of the mass for nine in ten."], "members": [{"member": "O", "note": "In r²SCAN and TASK its effect on the Fermi level is uncertain. In HSE06, r²SCAN, TASK and LAK it mixes so much with the band that its mass is rough.", "HSE06": 0.412, "r²SCAN": 0.429, "TASK": 0.403, "LAK": 0.438}, {"member": "S", "HSE06": 0.409, "r²SCAN": 0.429, "TASK": 0.407, "LAK": 0.441}, {"member": "Se", "HSE06": 0.405, "r²SCAN": 0.422, "TASK": 0.401, "LAK": 0.432}], "agreement": {"margin": 0.03, "all methods": {"on_each_member's_sign": {"agree": 3, "disagree": 0}, "on_each_pair's_order": {"agree": 0, "disagree": 0, "too_close_to_tell": 3}}, "r²SCAN against HSE06": {"on_each_member's_sign": {"agree": 3, "disagree": 0}, "on_each_pair's_order": {"agree": 0, "disagree": 0, "too_close_to_tell": 3}, "mean_difference": 0.018, "mean_absolute_difference_as_percent_of_the_mean_size": 4.4, "mean_absolute_difference_in_changes_between_members_as_percent_of_their_mean_size": null}, "TASK against HSE06": {"on_each_member's_sign": {"agree": 3, "disagree": 0}, "on_each_pair's_order": {"agree": 0, "disagree": 0, "too_close_to_tell": 3}, "mean_difference": -0.005, "mean_absolute_difference_as_percent_of_the_mean_size": 1.2, "mean_absolute_difference_in_changes_between_members_as_percent_of_their_mean_size": null}, "LAK against HSE06": {"on_each_member's_sign": {"agree": 3, "disagree": 0}, "on_each_pair's_order": {"agree": 0, "disagree": 0, "too_close_to_tell": 3}, "mean_difference": 0.0283, "mean_absolute_difference_as_percent_of_the_mean_size": 6.9, "mean_absolute_difference_in_changes_between_members_as_percent_of_their_mean_size": null}}}, {"quantity": "the electrons' optical mass over that of the undoped host's rigid bands with as many, less one, in %", "methods_and_checks": ["Plane-wave PAW calculations in VASP 6.6.1 (our patched build) of ordered supercells with the undoped lattice, on r²SCAN's structures (with rVV10 in a layered host), with no spin–orbit coupling. Our own script unfolds their bands onto the host's. Between two shapes of cell, for 120 donors and acceptors in r²SCAN, the dopant's effect on the Fermi level differed by a median of 0.006 eV (2% of its depth), and for one in ten by over 0.04 eV (9%). Its effect on the mass differed by under 4% of the mass for nine in ten."], "members": [{"member": "O", "note": "In r²SCAN and TASK its effect on the Fermi level is uncertain. In HSE06, r²SCAN, TASK and LAK it mixes so much with the band that its mass is rough.", "HSE06": 1.0, "r²SCAN": 3.0, "TASK": 2.0, "LAK": 3.0}, {"member": "S", "HSE06": 1.0, "r²SCAN": 3.0, "TASK": 3.0, "LAK": 4.0}, {"member": "Se", "HSE06": 0.0, "r²SCAN": 1.0, "TASK": 1.0, "LAK": 2.0}], "agreement": {"margin": 8.0, "all methods": {"on_each_member's_sign": {"agree": 0, "disagree": 0, "too_close_to_tell": 3}, "on_each_pair's_order": {"agree": 0, "disagree": 0, "too_close_to_tell": 3}}, "r²SCAN against HSE06": {"on_each_member's_sign": {"agree": 0, "disagree": 0, "too_close_to_tell": 3}, "on_each_pair's_order": {"agree": 0, "disagree": 0, "too_close_to_tell": 3}, "mean_difference": 1.67, "mean_absolute_difference_as_percent_of_the_mean_size": null, "mean_absolute_difference_in_changes_between_members_as_percent_of_their_mean_size": null}, "TASK against HSE06": {"on_each_member's_sign": {"agree": 0, "disagree": 0, "too_close_to_tell": 3}, "on_each_pair's_order": {"agree": 0, "disagree": 0, "too_close_to_tell": 3}, "mean_difference": 1.33, "mean_absolute_difference_as_percent_of_the_mean_size": null, "mean_absolute_difference_in_changes_between_members_as_percent_of_their_mean_size": null}, "LAK against HSE06": {"on_each_member's_sign": {"agree": 0, "disagree": 0, "too_close_to_tell": 3}, "on_each_pair's_order": {"agree": 0, "disagree": 0, "too_close_to_tell": 3}, "mean_difference": 2.33, "mean_absolute_difference_as_percent_of_the_mean_size": null, "mean_absolute_difference_in_changes_between_members_as_percent_of_their_mean_size": null}}}, {"quantity": "the scattering potential for electrons, in eV Å³", "methods_and_checks": ["Plane-wave PAW calculations in VASP 6.6.1 (our patched build) of ordered supercells with the undoped lattice, on r²SCAN's structures (with rVV10 in a layered host), with no spin–orbit coupling. Our own script unfolds their bands onto the host's. The array folds host states near the conduction edge onto each other, and the dopant's self-consistent potential mixes them. The scattering potential is the root-mean-square matrix element between those that first become nearly level, about 0.00 eV from the edge and 1.74 Å⁻¹ apart, times the cell's volume. Where a second band is nearly level at the same wavevector, the mean includes the element with it too, which may be zero by symmetry. In the Born approximation the rate of scattering between them goes as its square. It isn't a mobility, and says nothing of scattering between other states. It's left out where the dopant mixes them strongly with further levels. It hasn't been checked against measurements."], "members": [{"member": "O", "note": "In r²SCAN and TASK its effect on the Fermi level is uncertain. In HSE06, r²SCAN, TASK and LAK it mixes so much with the band that its mass is rough.", "HSE06": 120.0, "r²SCAN": 110.0, "TASK": 110.0, "LAK": 120.0}, {"member": "S", "HSE06": 14.0, "r²SCAN": 12.0, "TASK": 10.0, "LAK": 11.0}, {"member": "Se", "HSE06": 54.0, "r²SCAN": 52.0, "TASK": 58.0, "LAK": 57.0}], "agreement": {"margin": 10.0, "all methods": {"on_each_member's_sign": {"agree": 2, "disagree": 0, "too_close_to_tell": 1}, "on_each_pair's_order": {"agree": 3, "disagree": 0}}, "r²SCAN against HSE06": {"on_each_member's_sign": {"agree": 3, "disagree": 0}, "on_each_pair's_order": {"agree": 3, "disagree": 0}, "mean_difference": -4.67, "mean_absolute_difference_as_percent_of_the_mean_size": 7.4, "mean_absolute_difference_in_changes_between_members_as_percent_of_their_mean_size": 7.5}, "TASK against HSE06": {"on_each_member's_sign": {"agree": 2, "disagree": 0, "too_close_to_tell": 1}, "on_each_pair's_order": {"agree": 3, "disagree": 0}, "mean_difference": -3.33, "mean_absolute_difference_as_percent_of_the_mean_size": 9.6, "mean_absolute_difference_in_changes_between_members_as_percent_of_their_mean_size": 13.2}, "LAK against HSE06": {"on_each_member's_sign": {"agree": 3, "disagree": 0}, "on_each_pair's_order": {"agree": 3, "disagree": 0}, "mean_difference": 0.0, "mean_absolute_difference_as_percent_of_the_mean_size": 3.2, "mean_absolute_difference_in_changes_between_members_as_percent_of_their_mean_size": 5.7}}}]}